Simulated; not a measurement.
{"formula": "Na9CeSi4S12", "space_group": "C2", "property": "relaxed structure and formation energy", "method": {"name": "r²SCAN", "program": "dft", "known_error": "On compounds other than oxides and halides in our tests, it missed measured formation enthalpies by 0.06 eV per atom and volumes by 1.6% on average. Its competing phases and elements may have used any of our builds. Put on one zero, their energies agreed within 0.13 meV per atom in nine of ten, but about one magnetic run in fifty ended in another state."}, "notes": ["A learned potential took the relaxation's first steps, and DFT finished it. No distortion of lower symmetry was looked for, except any that an order of spins or orbitals brings, so the crystal may be unstable against one.", "The hull is built from a list of measured and predicted phases of these elements, in the same method. Most of those were relaxed by a learned potential and then loosely by DFT, which in a few left the potential's cell as it was.", "A label such as Na1 counts that element's sites, in the structure's order.", "The formation energy is relative to bcc Na, fcc Ce, diamond Si and orthorhombic S₈.", "Our list of phases has no other structure of this formula, so none was compared.", "r²SCAN leaves the 4f electron of trivalent Ce at the Fermi level, which can make an insulator a metal. A partly filled 4f shell has several states in r²SCAN, and a calculation can end in one that is up to 0.1 eV per atom above the lowest.", "r²SCAN can choose the wrong magnetic order, or give one to a crystal that really has none.", "The moment on Ce is the spin alone, without the orbital moment, which opposes the spin and is usually larger."], "caution": "Some of these results are doubtful; see the notes after them.", "structure": {"cell": {"a": 14.721, "b": 11.597, "c": 6.732, "beta": 98.71}, "sites": [["Na", "2a", 0, 0, 0], ["Na", "2a", 0, 0.3159, 0], ["Na", "2b", 0, 0.8455, 0.5], ["Na", "4c", 0.2439, 0.1672, 0.2341], ["Na", "4c", 0.2461, 0.9865, 0.7511], ["Na", "4c", 0.2483, 0.8417, 0.251], ["Ce", "2b", 0, 0.5003, 0.5], ["Si", "4c", 0.0791, 0.6679, 0.0236], ["Si", "4c", 0.0797, 0.1615, 0.5316], ["S", "4c", 0.12, 0.3207, 0.3933], ["S", "4c", 0.1199, 0.5121, 0.8835], ["S", "4c", 0.1219, 0.66, 0.3438], ["S", "4c", 0.1263, 0.0152, 0.3864], ["S", "4c", 0.1257, 0.8169, 0.8912], ["S", "4c", 0.1261, 0.1648, 0.8443]], "relaxed_in": "r²SCAN", "before_relaxation": {"source": "a guess, made by putting other elements into another crystal's structure, and relaxing or resizing it with learned potentials", "space_group": "C2", "cell": {"a": 14.719, "b": 11.588, "c": 6.718, "beta": 98.53}, "sites": [["Na", "2a", 0, 0, 0], ["Na", "2a", 0, 0.3201, 0], ["Na", "2b", 0, 0.843, 0.5], ["Na", "4c", 0.2425, 0.1663, 0.2273], ["Na", "4c", 0.2444, 0.9894, 0.7503], ["Na", "4c", 0.2482, 0.8409, 0.2531], ["Ce", "2b", 0, 0.4994, 0.5], ["Si", "4c", 0.079, 0.6674, 0.0239], ["Si", "4c", 0.0795, 0.1626, 0.5299], ["S", "4c", 0.1196, 0.3209, 0.3896], ["S", "4c", 0.12, 0.5119, 0.8847], ["S", "4c", 0.1215, 0.6608, 0.3436], ["S", "4c", 0.1255, 0.0159, 0.385], ["S", "4c", 0.1252, 0.8162, 0.8906], ["S", "4c", 0.1257, 0.1672, 0.8424]]}}, "values": {"formation_energy_eV_per_atom": -1.345, "energy_above_hull_meV_per_atom": 0, "cohesive_energy_eV_per_atom": 3.95, "band_gap_eV": 1.16, "density_g_per_cm3": 2.47, "volume_Å3_per_atom": 21.85, "magnetic_order": "antiferromagnetic", "kind_of_order_is_decided_in_this_method": false, "net_moment_μB_per_formula_unit": 0.0, "dimensions_of_bonding": 3, "is_polar": true, "nearest_neighbours_Å": {"Si–S": 2.11, "Na–S": 2.77, "Ce–S": 2.89}, "neighbours": {"Na1 and Na2": "6 S at 2.86 to 3.05 Å [NaS₆ octahedron, angles 84 to 105°]", "Na3": "6 S (2 at 2.89, 2 at 3.00 and 2 at 3.09 Å) [NaS₆ octahedron, angles 85 to 100°]", "Na4, Na5 and Na6": "6 S at 2.77 to 3.21 Å [NaS₆ octahedron, uneven bonds, angles 74 to 103°]", "Ce": "6 S (4 at 2.89 and 2 at 2.90 Å) [CeS₆ octahedron, angles 86 to 100°]", "Si1 and Si2": "3 S at 2.11 to 2.19 Å and 1 Si at 2.30 to 2.32 Å [SiS₃, with angles of 110, 111, 112 and 113°]", "S1, S2 and S3": "1 Si at 2.15 to 2.19 Å, 4 Na at 2.85 to 3.21 Å and 1 Ce at 2.89 to 2.90 Å", "S4, S5 and S6": "1 Si at 2.11 to 2.12 Å and 5 Na at 2.77 to 3.00 Å"}, "shortest_distances_of_other_pairs_Å": {"Na–Si": 3.34, "Na–Na": 3.66, "Na–Ce": 3.99}, "lowest_mixture_of_other_formulas": [{"formula": "Na4Si2S5", "space_group": "P-1", "share_of_atoms": 0.846, "formation_energy_eV_per_atom": -1.196, "structure_is_by_analogy": true}, {"formula": "NaCeS2", "space_group": "R-3m", "share_of_atoms": 0.154, "formation_energy_eV_per_atom": -2.094, "structure_is_from": "the Materials Project"}], "energy_above_that_mixture_meV_per_atom": -10}, "notes_on_the_results": {"notes": ["Through its 6 S, each Na shares edges with 7 to 9 Na, 0 to 2 Ce and 0 to 2 Si, and corners with 3 to 6 Na (Na–S–Na 168 to 173°), 0 to 1 Ce and 2 to 6 Si. Through its 6 S, Ce shares edges with 9 Na, and corners with 6 Na and 6 Si. Through its 3 S, Si1 shares edges with 3 Na, and corners with 7 Na and 2 Ce. Through its 3 S, Si2 shares edges with 3 Na, and corners with 8 Na and 1 Ce.", "The relaxed crystal is itself among the listed phases, one built by analogy with a form of Na₉SmSi₄Se₁₂.", "The magnetic order is undecided, since the states that were compared may fill their orbitals differently.", "Whether the band gap is direct is left open, since the calculated cell, of 52 atoms, is nearly 4 copies of a smaller one, whose bands it folds together.", "Beside the open 4f shell of trivalent Ce, the gap in r²SCAN usually opens at the 4f levels, and one of this size was typically a third of HSE06's in our tests."]}, "run_times": {"relaxation_and_ground_state": ["The learned potential PET-MAD, first guess at the structure, which DFT may not use (26 atoms): 15 s on 4 vCPUs (AMD EPYC).", "r²SCAN single point, 7 runs (spin-polarised): from 25 s (26 atoms, 18 k-points, light settings) to 5.5 min (26 atoms, 75 k-points) on 16 vCPUs, summing to 11 min.", "r²SCAN single point, 3 runs (26 atoms, light settings): from 21 s (12 k-points) to 2.5 min (16 k-points, spin-polarised) on 4 vCPUs (Intel Xeon), summing to 4.0 min.", "r²SCAN relaxation (26 atoms, 24 k-points, spin-polarised, 6 steps): 4.5 min on 16 vCPUs (Intel Xeon).", "r²SCAN single point, 3 runs (52 atoms, spin-polarised): from 15 s (6 k-points, light settings) to 1.8 min (45 k-points) on 16 vCPUs, summing to 2.6 min.", "r²SCAN single point with band energies, 2 runs (52 atoms, 45 k-points, bands at 54 k-points, spin-polarised): 8.9 to 9.0 min each on 16 vCPUs (Intel Xeon).", "Together these used 10 vCPU-hours."]}}